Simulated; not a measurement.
{"series": "A molecule breaks one of a surface atom's bonds (the etchant: HF; the surface: Ge(100)-(2×1), with one SH and one H on each dimer, and every SH on the same side of the row; the site: 2; the bond: to *GeH (a dimer bond); the atom's end groups: (SH); the atom's bonds to the solid: 3)", "what_changes": "the proton's relay", "about": "These values are gathered from the members' own records, and the series may have further members that aren't given here. A pair of members is compared in the methods that have both. The methods disagree on it if two put it in opposite orders, each by more than any stated margin, and it's otherwise too close to tell if one is within that margin. Signs are counted likewise. A percentage is null where the mean size is within the margin. Agreement between methods doesn't show that they're right.", "quantities": [{"quantity": "the barrier from the lowest earlier minimum on the surface to the saddle, in eV", "methods_and_checks": [{"for": ["HF", "none"], "about": "Plane-wave PAW DFT on slabs in the DFT code, with no zero-point terms. A learned potential proposed the structures, r²SCAN+rVV10 converged them, and any other method is a single point on those. Where 17 saddles from the same search were set against experiments, mostly for small molecules on silicon and metals, r²SCAN+rVV10's energy from the gas was off by 0.38 eV on average (70% of their mean size), and too low in 16. Against seven measured activation energies of eliminations from silanes, halodisilanes and germanes in the gas, r²SCAN+rVV10 with zero-point terms was off by 0.18 eV on average (8%), and missed our mark on the changes between like reactions (0.28 eV off, or about 100% of their mean size). On those molecules ωB97M-V (7%) and CCSD(T) (5%) met our marks. The highest step of one atom's removal didn't predict the measured activation energies of eight whole etches of Si and SiO₂, and missed our mark. Three of those, all by halogens or their atoms, had a stage for which no path to a stable product was found, and the other five were off by 0.8 eV on average (about 80%). RPBE has no dispersion term, so can put a state that dispersion binds, as it does a large adsorbed molecule, far too high. The methods' agreement is therefore also counted without it. A value “on a cluster” is a hybrid's on the slab, corrected to the named method on a cluster that is cut from it, and so isn't independent of that hybrid's."}, {"for": ["H₂O"], "about": "Plane-wave PAW DFT on slabs in the DFT code, with no zero-point terms. A learned potential proposed the structures, r²SCAN+rVV10 converged them, and any other method is a single point on those. Where 17 saddles from the same search were set against experiments, mostly for small molecules on silicon and metals, r²SCAN+rVV10's energy from the gas was off by 0.38 eV on average (70% of their mean size), and too low in 16. Against seven measured activation energies of eliminations from silanes, halodisilanes and germanes in the gas, r²SCAN+rVV10 with zero-point terms was off by 0.18 eV on average (8%), and missed our mark on the changes between like reactions (0.28 eV off, or about 100% of their mean size). On those molecules ωB97M-V (7%) and CCSD(T) (5%) met our marks. The highest step of one atom's removal didn't predict the measured activation energies of eight whole etches of Si and SiO₂, and missed our mark. Three of those, all by halogens or their atoms, had a stage for which no path to a stable product was found, and the other five were off by 0.8 eV on average (about 80%). RPBE has no dispersion term, so can put a state that dispersion binds, as it does a large adsorbed molecule, far too high. The methods' agreement is therefore also counted without it."}], "members": [{"member": "HF", "note": "On its path the second molecule reacts by itself, and relays no proton, and the first only takes its place afterwards.", "r²SCAN+rVV10": 1.75, "HSE06-D3(BJ)": 1.76, "rev-vdW-DF2": 1.5, "RPBE": 1.52, "ωB97M-V on a cluster": 1.8}, {"member": "H₂O", "r²SCAN+rVV10": 1.57, "HSE06-D3(BJ)": 1.66, "rev-vdW-DF2": 1.42, "RPBE": 1.73, "ωB97M-V": 1.75}, {"member": "none", "r²SCAN+rVV10": 1.63, "HSE06-D3(BJ)": 1.69, "rev-vdW-DF2": 1.44, "RPBE": 1.59, "ωB97M-V on a cluster": 1.75}], "agreement": {"margin": 0.03, "all methods but RPBE and ωB97M-V on a cluster": {"on_each_member's_sign": {"agree": 3, "disagree": 0}, "on_each_pair's_order": {"agree": 2, "disagree": 0, "too_close_to_tell": 1}}, "all methods": {"on_each_member's_sign": {"agree": 3, "disagree": 0}, "on_each_pair's_order": {"agree": 0, "disagree": 3}}, "HSE06-D3(BJ) against r²SCAN+rVV10": {"on_each_member's_sign": {"agree": 3, "disagree": 0}, "on_each_pair's_order": {"agree": 2, "disagree": 0, "too_close_to_tell": 1}, "mean_difference": 0.0533, "mean_absolute_difference_as_percent_of_the_mean_size": 3.2, "mean_absolute_difference_in_changes_between_members_as_percent_of_their_mean_size": 44.4}, "rev-vdW-DF2 against r²SCAN+rVV10": {"on_each_member's_sign": {"agree": 3, "disagree": 0}, "on_each_pair's_order": {"agree": 2, "disagree": 0, "too_close_to_tell": 1}, "mean_difference": -0.197, "mean_absolute_difference_as_percent_of_the_mean_size": 11.9, "mean_absolute_difference_in_changes_between_members_as_percent_of_their_mean_size": 55.6}, "RPBE against r²SCAN+rVV10": {"on_each_member's_sign": {"agree": 3, "disagree": 0}, "on_each_pair's_order": {"agree": 0, "disagree": 3}, "mean_difference": -0.0367, "mean_absolute_difference_as_percent_of_the_mean_size": 8.7, "mean_absolute_difference_in_changes_between_members_as_percent_of_their_mean_size": 216.7}, "ωB97M-V on a cluster against r²SCAN+rVV10": {"on_each_member's_sign": {"agree": 2, "disagree": 0}, "on_each_pair's_order": {"agree": 1, "disagree": 0}, "mean_difference": 0.085, "mean_absolute_difference_as_percent_of_the_mean_size": 5.0, "mean_absolute_difference_in_changes_between_members_as_percent_of_their_mean_size": 58.3}}}, {"quantity": "the largest rise on the whole way from the reactants to the products, any desorption included, in eV", "methods_and_checks": [{"for": ["HF", "none"], "about": "Plane-wave PAW DFT on slabs in the DFT code, with no zero-point terms. A learned potential proposed the structures, r²SCAN+rVV10 converged them, and any other method is a single point on those. Where 17 saddles from the same search were set against experiments, mostly for small molecules on silicon and metals, r²SCAN+rVV10's energy from the gas was off by 0.38 eV on average (70% of their mean size), and too low in 16. Against seven measured activation energies of eliminations from silanes, halodisilanes and germanes in the gas, r²SCAN+rVV10 with zero-point terms was off by 0.18 eV on average (8%), and missed our mark on the changes between like reactions (0.28 eV off, or about 100% of their mean size). On those molecules ωB97M-V (7%) and CCSD(T) (5%) met our marks. The highest step of one atom's removal didn't predict the measured activation energies of eight whole etches of Si and SiO₂, and missed our mark. Three of those, all by halogens or their atoms, had a stage for which no path to a stable product was found, and the other five were off by 0.8 eV on average (about 80%). RPBE has no dispersion term, so can put a state that dispersion binds, as it does a large adsorbed molecule, far too high. The methods' agreement is therefore also counted without it. A value “on a cluster” is a hybrid's on the slab, corrected to the named method on a cluster that is cut from it, and so isn't independent of that hybrid's."}, {"for": ["H₂O"], "about": "Plane-wave PAW DFT on slabs in the DFT code, with no zero-point terms. A learned potential proposed the structures, r²SCAN+rVV10 converged them, and any other method is a single point on those. Where 17 saddles from the same search were set against experiments, mostly for small molecules on silicon and metals, r²SCAN+rVV10's energy from the gas was off by 0.38 eV on average (70% of their mean size), and too low in 16. Against seven measured activation energies of eliminations from silanes, halodisilanes and germanes in the gas, r²SCAN+rVV10 with zero-point terms was off by 0.18 eV on average (8%), and missed our mark on the changes between like reactions (0.28 eV off, or about 100% of their mean size). On those molecules ωB97M-V (7%) and CCSD(T) (5%) met our marks. The highest step of one atom's removal didn't predict the measured activation energies of eight whole etches of Si and SiO₂, and missed our mark. Three of those, all by halogens or their atoms, had a stage for which no path to a stable product was found, and the other five were off by 0.8 eV on average (about 80%). RPBE has no dispersion term, so can put a state that dispersion binds, as it does a large adsorbed molecule, far too high. The methods' agreement is therefore also counted without it."}], "members": [{"member": "HF", "note": "On its path the second molecule reacts by itself, and relays no proton, and the first only takes its place afterwards.", "r²SCAN+rVV10": 1.75, "HSE06-D3(BJ)": 1.76, "rev-vdW-DF2": 1.5, "RPBE": 1.52, "ωB97M-V on a cluster": 1.8}, {"member": "H₂O", "r²SCAN+rVV10": 1.57, "HSE06-D3(BJ)": 1.66, "rev-vdW-DF2": 1.42, "RPBE": 1.73, "ωB97M-V": 1.75}, {"member": "none", "r²SCAN+rVV10": 1.63, "HSE06-D3(BJ)": 1.69, "rev-vdW-DF2": 1.44, "RPBE": 1.59, "ωB97M-V on a cluster": 1.75}], "agreement": {"margin": 0.03, "all methods but RPBE and ωB97M-V on a cluster": {"on_each_member's_sign": {"agree": 3, "disagree": 0}, "on_each_pair's_order": {"agree": 2, "disagree": 0, "too_close_to_tell": 1}}, "all methods": {"on_each_member's_sign": {"agree": 3, "disagree": 0}, "on_each_pair's_order": {"agree": 0, "disagree": 3}}, "HSE06-D3(BJ) against r²SCAN+rVV10": {"on_each_member's_sign": {"agree": 3, "disagree": 0}, "on_each_pair's_order": {"agree": 2, "disagree": 0, "too_close_to_tell": 1}, "mean_difference": 0.0533, "mean_absolute_difference_as_percent_of_the_mean_size": 3.2, "mean_absolute_difference_in_changes_between_members_as_percent_of_their_mean_size": 44.4}, "rev-vdW-DF2 against r²SCAN+rVV10": {"on_each_member's_sign": {"agree": 3, "disagree": 0}, "on_each_pair's_order": {"agree": 2, "disagree": 0, "too_close_to_tell": 1}, "mean_difference": -0.197, "mean_absolute_difference_as_percent_of_the_mean_size": 11.9, "mean_absolute_difference_in_changes_between_members_as_percent_of_their_mean_size": 55.6}, "RPBE against r²SCAN+rVV10": {"on_each_member's_sign": {"agree": 3, "disagree": 0}, "on_each_pair's_order": {"agree": 0, "disagree": 3}, "mean_difference": -0.0367, "mean_absolute_difference_as_percent_of_the_mean_size": 8.7, "mean_absolute_difference_in_changes_between_members_as_percent_of_their_mean_size": 216.7}, "ωB97M-V on a cluster against r²SCAN+rVV10": {"on_each_member's_sign": {"agree": 2, "disagree": 0}, "on_each_pair's_order": {"agree": 1, "disagree": 0}, "mean_difference": 0.085, "mean_absolute_difference_as_percent_of_the_mean_size": 5.0, "mean_absolute_difference_in_changes_between_members_as_percent_of_their_mean_size": 58.3}}}, {"quantity": "the saddle's energy from the gas, in eV", "methods_and_checks": [{"for": ["HF", "none"], "about": "Plane-wave PAW DFT on slabs in the DFT code, with no zero-point terms. A learned potential proposed the structures, r²SCAN+rVV10 converged them, and any other method is a single point on those. Where 17 saddles from the same search were set against experiments, mostly for small molecules on silicon and metals, r²SCAN+rVV10's energy from the gas was off by 0.38 eV on average (70% of their mean size), and too low in 16. Against seven measured activation energies of eliminations from silanes, halodisilanes and germanes in the gas, r²SCAN+rVV10 with zero-point terms was off by 0.18 eV on average (8%), and missed our mark on the changes between like reactions (0.28 eV off, or about 100% of their mean size). On those molecules ωB97M-V (7%) and CCSD(T) (5%) met our marks. The highest step of one atom's removal didn't predict the measured activation energies of eight whole etches of Si and SiO₂, and missed our mark. Three of those, all by halogens or their atoms, had a stage for which no path to a stable product was found, and the other five were off by 0.8 eV on average (about 80%). RPBE has no dispersion term, so can put a state that dispersion binds, as it does a large adsorbed molecule, far too high. The methods' agreement is therefore also counted without it. A value “on a cluster” is a hybrid's on the slab, corrected to the named method on a cluster that is cut from it, and so isn't independent of that hybrid's."}, {"for": ["H₂O"], "about": "Plane-wave PAW DFT on slabs in the DFT code, with no zero-point terms. A learned potential proposed the structures, r²SCAN+rVV10 converged them, and any other method is a single point on those. Where 17 saddles from the same search were set against experiments, mostly for small molecules on silicon and metals, r²SCAN+rVV10's energy from the gas was off by 0.38 eV on average (70% of their mean size), and too low in 16. Against seven measured activation energies of eliminations from silanes, halodisilanes and germanes in the gas, r²SCAN+rVV10 with zero-point terms was off by 0.18 eV on average (8%), and missed our mark on the changes between like reactions (0.28 eV off, or about 100% of their mean size). On those molecules ωB97M-V (7%) and CCSD(T) (5%) met our marks. The highest step of one atom's removal didn't predict the measured activation energies of eight whole etches of Si and SiO₂, and missed our mark. Three of those, all by halogens or their atoms, had a stage for which no path to a stable product was found, and the other five were off by 0.8 eV on average (about 80%). RPBE has no dispersion term, so can put a state that dispersion binds, as it does a large adsorbed molecule, far too high. The methods' agreement is therefore also counted without it."}], "members": [{"member": "HF", "note": "On its path the second molecule reacts by itself, and relays no proton, and the first only takes its place afterwards.", "r²SCAN+rVV10": 0.71, "HSE06-D3(BJ)": 0.9, "rev-vdW-DF2": 0.61, "RPBE": 1.29, "ωB97M-V on a cluster": 0.96}, {"member": "H₂O", "r²SCAN+rVV10": 0.41, "HSE06-D3(BJ)": 0.61, "rev-vdW-DF2": 0.39, "RPBE": 1.34, "ωB97M-V": 0.69}, {"member": "none", "r²SCAN+rVV10": 1.08, "HSE06-D3(BJ)": 1.23, "rev-vdW-DF2": 0.96, "RPBE": 1.44, "ωB97M-V on a cluster": 1.27}], "agreement": {"margin": 0.03, "all methods but RPBE and ωB97M-V on a cluster": {"on_each_member's_sign": {"agree": 3, "disagree": 0}, "on_each_pair's_order": {"agree": 3, "disagree": 0}}, "all methods": {"on_each_member's_sign": {"agree": 3, "disagree": 0}, "on_each_pair's_order": {"agree": 2, "disagree": 1}}, "HSE06-D3(BJ) against r²SCAN+rVV10": {"on_each_member's_sign": {"agree": 3, "disagree": 0}, "on_each_pair's_order": {"agree": 3, "disagree": 0}, "mean_difference": 0.18, "mean_absolute_difference_as_percent_of_the_mean_size": 24.5, "mean_absolute_difference_in_changes_between_members_as_percent_of_their_mean_size": 7.5}, "rev-vdW-DF2 against r²SCAN+rVV10": {"on_each_member's_sign": {"agree": 3, "disagree": 0}, "on_each_pair's_order": {"agree": 3, "disagree": 0}, "mean_difference": -0.08, "mean_absolute_difference_as_percent_of_the_mean_size": 10.9, "mean_absolute_difference_in_changes_between_members_as_percent_of_their_mean_size": 14.9}, "RPBE against r²SCAN+rVV10": {"on_each_member's_sign": {"agree": 3, "disagree": 0}, "on_each_pair's_order": {"agree": 2, "disagree": 1}, "mean_difference": 0.623, "mean_absolute_difference_as_percent_of_the_mean_size": 85.0, "mean_absolute_difference_in_changes_between_members_as_percent_of_their_mean_size": 85.1}, "ωB97M-V on a cluster against r²SCAN+rVV10": {"on_each_member's_sign": {"agree": 2, "disagree": 0}, "on_each_pair's_order": {"agree": 1, "disagree": 0}, "mean_difference": 0.22, "mean_absolute_difference_as_percent_of_the_mean_size": 24.6, "mean_absolute_difference_in_changes_between_members_as_percent_of_their_mean_size": 16.2}}}, {"quantity": "the adsorption energy, in eV", "methods_and_checks": [{"for": ["HF", "none"], "about": "Plane-wave PAW DFT on slabs in the DFT code, with no zero-point terms. A learned potential proposed the structures, r²SCAN+rVV10 converged them, and any other method is a single point on those. Where 17 saddles from the same search were set against experiments, mostly for small molecules on silicon and metals, r²SCAN+rVV10's energy from the gas was off by 0.38 eV on average (70% of their mean size), and too low in 16. Against seven measured activation energies of eliminations from silanes, halodisilanes and germanes in the gas, r²SCAN+rVV10 with zero-point terms was off by 0.18 eV on average (8%), and missed our mark on the changes between like reactions (0.28 eV off, or about 100% of their mean size). On those molecules ωB97M-V (7%) and CCSD(T) (5%) met our marks. The highest step of one atom's removal didn't predict the measured activation energies of eight whole etches of Si and SiO₂, and missed our mark. Three of those, all by halogens or their atoms, had a stage for which no path to a stable product was found, and the other five were off by 0.8 eV on average (about 80%). RPBE has no dispersion term, so can put a state that dispersion binds, as it does a large adsorbed molecule, far too high. The methods' agreement is therefore also counted without it. A value “on a cluster” is a hybrid's on the slab, corrected to the named method on a cluster that is cut from it, and so isn't independent of that hybrid's."}, {"for": ["H₂O"], "about": "Plane-wave PAW DFT on slabs in the DFT code, with no zero-point terms. A learned potential proposed the structures, r²SCAN+rVV10 converged them, and any other method is a single point on those. Where 17 saddles from the same search were set against experiments, mostly for small molecules on silicon and metals, r²SCAN+rVV10's energy from the gas was off by 0.38 eV on average (70% of their mean size), and too low in 16. Against seven measured activation energies of eliminations from silanes, halodisilanes and germanes in the gas, r²SCAN+rVV10 with zero-point terms was off by 0.18 eV on average (8%), and missed our mark on the changes between like reactions (0.28 eV off, or about 100% of their mean size). On those molecules ωB97M-V (7%) and CCSD(T) (5%) met our marks. The highest step of one atom's removal didn't predict the measured activation energies of eight whole etches of Si and SiO₂, and missed our mark. Three of those, all by halogens or their atoms, had a stage for which no path to a stable product was found, and the other five were off by 0.8 eV on average (about 80%). RPBE has no dispersion term, so can put a state that dispersion binds, as it does a large adsorbed molecule, far too high. The methods' agreement is therefore also counted without it."}], "members": [{"member": "HF", "note": "On its path the second molecule reacts by itself, and relays no proton, and the first only takes its place afterwards.", "r²SCAN+rVV10": -1.04, "HSE06-D3(BJ)": -0.86, "rev-vdW-DF2": -0.9, "RPBE": -0.23, "ωB97M-V on a cluster": -0.85}, {"member": "H₂O", "r²SCAN+rVV10": -1.16, "HSE06-D3(BJ)": -1.05, "rev-vdW-DF2": -1.03, "RPBE": -0.39, "ωB97M-V": -1.06}, {"member": "none", "r²SCAN+rVV10": -0.55, "HSE06-D3(BJ)": -0.46, "rev-vdW-DF2": -0.48, "RPBE": -0.14, "ωB97M-V on a cluster": -0.48}], "agreement": {"margin": 0.03, "all methods but RPBE and ωB97M-V on a cluster": {"on_each_member's_sign": {"agree": 3, "disagree": 0}, "on_each_pair's_order": {"agree": 3, "disagree": 0}}, "all methods": {"on_each_member's_sign": {"agree": 3, "disagree": 0}, "on_each_pair's_order": {"agree": 3, "disagree": 0}}, "HSE06-D3(BJ) against r²SCAN+rVV10": {"on_each_member's_sign": {"agree": 3, "disagree": 0}, "on_each_pair's_order": {"agree": 3, "disagree": 0}, "mean_difference": 0.127, "mean_absolute_difference_as_percent_of_the_mean_size": 13.8, "mean_absolute_difference_in_changes_between_members_as_percent_of_their_mean_size": 14.8}, "rev-vdW-DF2 against r²SCAN+rVV10": {"on_each_member's_sign": {"agree": 3, "disagree": 0}, "on_each_pair's_order": {"agree": 3, "disagree": 0}, "mean_difference": 0.113, "mean_absolute_difference_as_percent_of_the_mean_size": 12.4, "mean_absolute_difference_in_changes_between_members_as_percent_of_their_mean_size": 11.5}, "RPBE against r²SCAN+rVV10": {"on_each_member's_sign": {"agree": 3, "disagree": 0}, "on_each_pair's_order": {"agree": 3, "disagree": 0}, "mean_difference": 0.663, "mean_absolute_difference_as_percent_of_the_mean_size": 72.4, "mean_absolute_difference_in_changes_between_members_as_percent_of_their_mean_size": 65.6}, "ωB97M-V on a cluster against r²SCAN+rVV10": {"on_each_member's_sign": {"agree": 2, "disagree": 0}, "on_each_pair's_order": {"agree": 1, "disagree": 0}, "mean_difference": 0.13, "mean_absolute_difference_as_percent_of_the_mean_size": 16.4, "mean_absolute_difference_in_changes_between_members_as_percent_of_their_mean_size": 24.5}}}, {"quantity": "the reaction energy, in eV", "methods_and_checks": [{"for": ["HF", "none"], "about": "Plane-wave PAW DFT on slabs in the DFT code, with no zero-point terms. A learned potential proposed the structures, r²SCAN+rVV10 converged them, and any other method is a single point on those. Where 17 saddles from the same search were set against experiments, mostly for small molecules on silicon and metals, r²SCAN+rVV10's energy from the gas was off by 0.38 eV on average (70% of their mean size), and too low in 16. Against seven measured activation energies of eliminations from silanes, halodisilanes and germanes in the gas, r²SCAN+rVV10 with zero-point terms was off by 0.18 eV on average (8%), and missed our mark on the changes between like reactions (0.28 eV off, or about 100% of their mean size). On those molecules ωB97M-V (7%) and CCSD(T) (5%) met our marks. The highest step of one atom's removal didn't predict the measured activation energies of eight whole etches of Si and SiO₂, and missed our mark. Three of those, all by halogens or their atoms, had a stage for which no path to a stable product was found, and the other five were off by 0.8 eV on average (about 80%). RPBE has no dispersion term, so can put a state that dispersion binds, as it does a large adsorbed molecule, far too high. The methods' agreement is therefore also counted without it. A value “on a cluster” is a hybrid's on the slab, corrected to the named method on a cluster that is cut from it, and so isn't independent of that hybrid's. A relay comes back unchanged, so it can't change this energy. Any differences here only show which forms of the surface and the product each case's search found."}, {"for": ["H₂O"], "about": "Plane-wave PAW DFT on slabs in the DFT code, with no zero-point terms. A learned potential proposed the structures, r²SCAN+rVV10 converged them, and any other method is a single point on those. Where 17 saddles from the same search were set against experiments, mostly for small molecules on silicon and metals, r²SCAN+rVV10's energy from the gas was off by 0.38 eV on average (70% of their mean size), and too low in 16. Against seven measured activation energies of eliminations from silanes, halodisilanes and germanes in the gas, r²SCAN+rVV10 with zero-point terms was off by 0.18 eV on average (8%), and missed our mark on the changes between like reactions (0.28 eV off, or about 100% of their mean size). On those molecules ωB97M-V (7%) and CCSD(T) (5%) met our marks. The highest step of one atom's removal didn't predict the measured activation energies of eight whole etches of Si and SiO₂, and missed our mark. Three of those, all by halogens or their atoms, had a stage for which no path to a stable product was found, and the other five were off by 0.8 eV on average (about 80%). RPBE has no dispersion term, so can put a state that dispersion binds, as it does a large adsorbed molecule, far too high. The methods' agreement is therefore also counted without it. A relay comes back unchanged, so it can't change this energy. Any differences here only show which forms of the surface and the product each case's search found."}], "members": [{"member": "HF", "note": "On its path the second molecule reacts by itself, and relays no proton, and the first only takes its place afterwards.", "r²SCAN+rVV10": -0.38, "HSE06-D3(BJ)": -0.2, "rev-vdW-DF2": -0.23, "RPBE": 0.22, "ωB97M-V on a cluster": -0.4}, {"member": "H₂O", "r²SCAN+rVV10": -0.39, "HSE06-D3(BJ)": -0.21, "rev-vdW-DF2": -0.23, "RPBE": 0.21, "ωB97M-V": -0.46}, {"member": "none", "r²SCAN+rVV10": -0.42, "HSE06-D3(BJ)": -0.24, "rev-vdW-DF2": -0.26, "RPBE": 0.19, "ωB97M-V on a cluster": -0.43}], "agreement": {"margin": 0.03, "all methods but RPBE and ωB97M-V on a cluster": {"on_each_member's_sign": {"agree": 3, "disagree": 0}, "on_each_pair's_order": {"agree": 0, "disagree": 0, "too_close_to_tell": 3}}, "all methods": {"on_each_member's_sign": {"agree": 0, "disagree": 3}, "on_each_pair's_order": {"agree": 0, "disagree": 0, "too_close_to_tell": 3}}, "HSE06-D3(BJ) against r²SCAN+rVV10": {"on_each_member's_sign": {"agree": 3, "disagree": 0}, "on_each_pair's_order": {"agree": 1, "disagree": 0, "too_close_to_tell": 2}, "mean_difference": 0.18, "mean_absolute_difference_as_percent_of_the_mean_size": 45.4, "mean_absolute_difference_in_changes_between_members_as_percent_of_their_mean_size": null}, "rev-vdW-DF2 against r²SCAN+rVV10": {"on_each_member's_sign": {"agree": 3, "disagree": 0}, "on_each_pair's_order": {"agree": 0, "disagree": 0, "too_close_to_tell": 3}, "mean_difference": 0.157, "mean_absolute_difference_as_percent_of_the_mean_size": 39.5, "mean_absolute_difference_in_changes_between_members_as_percent_of_their_mean_size": null}, "RPBE against r²SCAN+rVV10": {"on_each_member's_sign": {"agree": 0, "disagree": 3}, "on_each_pair's_order": {"agree": 0, "disagree": 0, "too_close_to_tell": 3}, "mean_difference": 0.603, "mean_absolute_difference_as_percent_of_the_mean_size": 152.1, "mean_absolute_difference_in_changes_between_members_as_percent_of_their_mean_size": null}, "ωB97M-V on a cluster against r²SCAN+rVV10": {"on_each_member's_sign": {"agree": 2, "disagree": 0}, "on_each_pair's_order": {"agree": 0, "disagree": 0, "too_close_to_tell": 1}, "mean_difference": -0.015, "mean_absolute_difference_as_percent_of_the_mean_size": 3.8, "mean_absolute_difference_in_changes_between_members_as_percent_of_their_mean_size": 25.0}}}]}